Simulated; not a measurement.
{"formula": "CaSeO4", "space_group": "I4_1/a", "property": "point defect", "of": {"defect": "N on O's site"}, "method": {"name": "HSE06 supercell at one k-point, with the atoms held where r²SCAN left them after a search in PBEsol, and corrected for its size", "program": "VASP 6.6.1, with our DFT code for the band gap and the permittivities, and pydefect 0.10.1 for the correction"}, "notes": ["Charges from +3 to −1 were calculated, in a supercell of 60 atoms whose images lie 9.9 Å apart. There, at one mean-value k-point, away from Γ, VASP relaxed 16 defect structures with PBEsol, and then, with r²SCAN, the best at each charge that the defect held. A relaxation stops, often at its first step in the second functional, once it is predicted to gain under 4 meV more in the first or 8 meV in the second, and that gain is counted. One that runs out of steps may have up to 50 meV left. The size correction (after Kumagai and Oba) uses a static permittivity of 8.7 to 10.1 by axis.", "The remaining notes are on the crystal's structure and ground state.", "The gap in r²SCAN is typically 20 to 30% too narrow, by our tests."], "caution": "Some of these results are doubtful; see the notes after them.", "values": {"host_band_gap_eV": 5.78, "stable_charges": null, "transition_levels": [{"charges": "+3/+2", "above_valence_band_eV": 1.32, "below_conduction_band_eV": 4.46}, {"charges": "+2/0", "above_valence_band_eV": null, "below_conduction_band_eV": null}, {"charges": "0/-1", "above_valence_band_eV": 2.88, "below_conduction_band_eV": 2.9}]}, "structure": {"origin_choice": 2, "cell": {"a": 5.055, "c": 11.631}, "sites": [["Ca", "4a", 0, 0.25, 0.125], ["Se", "4b", 0, 0.25, 0.625], ["O", "16f", 0.1319, 0.009, 0.7014]], "relaxed_in": "r²SCAN", "starting_structure": "a calculated one from the Materials Project"}, "ground_state": {"method": "r²SCAN", "program": "our DFT code", "energy_above_hull_meV_per_atom": 0, "magnetic_order": "none"}, "notes_on_the_results": {"notes": ["VASP then ran HSE06 on five of the defect's structures and on the perfect cell, with the atoms held. Those are the states that were stable in r²SCAN or might become so, and the hybrid hasn't tested any other charge. The valence-band top is the perfect cell's highest level, moved by r²SCAN's step from its k-point to the true top, and the gap of 5.8 eV is HSE06's by our DFT code.", "At a charge of +1 it was run only without spin, between two states that have spin. So a lower state there may have been missed, and the level that skips it isn't settled.", "As the Fermi level rises through the gap, the defect's charge seems to go from +3 to +2, then 0, then −1. (+3/+2) lies 1.32 eV above the valence-band top and 4.46 eV below the conduction-band bottom. (+2/0) isn't settled, and came out 2.20 eV above the valence-band top and 3.57 eV below the conduction-band bottom. It takes more than one electron at once, but there the charge +1 lies 0.07 eV higher, so near that a negative U isn't shown. (0/−1) lies 2.88 eV above the valence-band top and 2.90 eV below the conduction-band bottom.", "Counting from the valence-band top, the study from r²SCAN's energies, in the same gap, has (+3/+2) at 1.28 eV; (+2/+1) at 1.86 eV; (+1/0) at 2.32 eV; (0/−1) at 2.88 eV.", "At a charge of −1, it has 1 Se at 1.64 Å and 2 Ca at 2.36 Å, where O had 1 Se at 1.65 Å and 2 Ca at 2.44 to 2.50 Å. At a charge of 0, with one unpaired electron and 89% of the atoms' spin on one N and one O, it has 1 O at 1.24 Å and 1 Ca at 2.46 Å, where O had 1 Se at 1.65 Å and 2 Ca at 2.44 to 2.50 Å (of which 1 Ca is now 2.79 Å away and 1 Se is now 2.05 Å away), and one O atom has moved 1.6 Å towards the defect's site. At a charge of +2, with one unpaired electron and 94% of the atoms' spin on one N and one O, it has 1 O at 1.30 Å and 1 Ca at 2.45 Å, where O had 1 Se at 1.65 Å and 2 Ca at 2.44 to 2.50 Å (of which 1 Ca is now 3.11 Å away and 1 Se is now 1.92 Å away), and lies 0.7 Å off the site, and one Se atom has moved 0.9 Å away from the defect's site. At a charge of +3, it has 1 O at 1.21 Å and 1 Ca at 2.57 Å, where O had 1 Se at 1.65 Å and 2 Ca at 2.44 to 2.50 Å (of which 1 Ca is now 3.36 Å away and 1 Se is now 2.03 Å away), and lies 0.8 Å off the site, and one Se atom has moved 1.0 Å away from the defect's site.", "At a charge of +3, HSE06 leaves a force of 1.5 eV/Å, net of any in the perfect cell, on an atom, so that state might gain up to some tenths of an eV by relaxing.", "No charge more positive than +3 was calculated, though it may reach one, so a level may be missing. Only the nearest neighbours are listed, so longer bonds may be left out.", "HSE06 often makes so wide a gap too narrow, by a few tenths of an eV or, in the widest, by over 2 eV, so levels may lie further from one edge or both than is given, and one just inside the true gap may be missed.", "Another form of this crystal is 1 meV per atom lower, so this one may be unstable to a distortion that this supercell can't hold."], "on_the_method": {"known_error": "Only two deep acceptors' levels were checked, which were 0.06 and 0.13 eV deeper than measured."}}, "run_times": {"this_property": ["Our DFT code, r²SCAN single point (12 atoms, 75 k-points): 6 s on 4 vCPUs (AMD EPYC).", "Our DFT code, HSE06 single point with band energies (12 atoms, 32 k-points, bands at 1 k-point): 21 s on 16 vCPUs (AMD EPYC).", "Our DFT code, r²SCAN single point with band energies (12 atoms, 128 k-points, bands at 4 k-points): 9 s on 4 vCPUs (AMD EPYC).", "Our DFT code, r²SCAN DFPT Γ-point phonons, permittivity and Born charges with their ground state (12 atoms, 75 k-points, further k-points of its own for the field's response): 24 s on 16 vCPUs (Intel Xeon).", "pydefect, finite-size charge corrections, 21 runs: 2 to 3 s each on 4 vCPUs, summing to 45 s.", "Its runs, timed or not, include those on the perfect crystal, and the semilocal search for the defect's structures."]}}